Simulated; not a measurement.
{"title": "In(CH₃)₃(g) → In(CH₃)₂* + CH₃*, at the two atoms of one dimer (bare Si and bare Si) on otherwise Cl-covered Si(001)-2×1", "sort": "dissociative adsorption", "process": "epitaxy on Si from the vapour, or its doping, pretreatment or contamination", "equation": "In(CH₃)₃(g) → In(CH₃)₂* + CH₃*", "surface": "Cl-covered Si(001)-2×1: rows of dimers, eight to a cell. Each dangling bond bears Cl, except at the reacting site. The site is the two atoms of one dimer (Si and Si), which are bare. What it costs to uncover a site isn't counted. In the equation, * marks a group on the surface.", "molecules": ["trimethylindium"], "series": [{"series": "dissociative adsorption, as the reaction changes (crystal: Si; face: (001)-2×1; cover of the other sites: Cl; at the two atoms of one dimer (bare Si and bare Si))", "what_changes": "the reaction", "here": "In(CH₃)₃(g) → In(CH₃)₂* + CH₃*"}, {"series": "dissociative adsorption, as the cover of the other sites changes (reaction: In(CH₃)₃(g) → In(CH₃)₂* + CH₃*; crystal: Si; face: (001)-2×1; at the two atoms of one dimer (bare Si and bare Si))", "what_changes": "the cover of the other sites", "here": "Cl"}], "method": {"slab": "The slab has 7 atomic layers, and was built at the bulk's r²SCAN+rVV10 lattice constants. Its lowest two layers are held, as is the underside's ending of H. The top's reconstruction and cover were chosen, and weren't tested against others. For this record DFT relaxed all but the 64 held atoms of the slab's 158 (Si₁₁₂H₃₂Cl₁₄), in a periodic cell of 15.37 by 15.37 Å at 90° (2.36 nm²) that is 27.5 Å high. Any DFT that went into making the slab beforehand, as for its lattice constants, was done in our DFT code, another plane-wave PAW code.", "dft": "Plane-wave PAW DFT in VASP 6.6.1, with a cutoff of 500 eV, the single k-point (0.25, 0.25), Gaussian smearing of 0.02 eV and a dipole correction. Each gas is one molecule in a box, at the same cutoff. The PAW datasets are VASP's C_GW_new, Cl_h, H_GW, In_d and Si, whose projectors are applied in real space on slabs. Structures were converged on r²SCAN+rVV10's own forces, to 0.03 eV/Å unless a doubt says otherwise, by our optimiser, in which a learned potential only chooses the next point. Each energy is then a single point from a fresh start, with its total moment held at a whole number. Where a closed shell on a slab had orbitals that polarise easily, or a narrow gap, a start with opposed moments was tried too, and a triplet if that won, if the gap was narrow or, in r²SCAN+rVV10, if one atom had filled and empty levels close together. A molecule with a small gap was tried at other total moments. Other methods began from r²SCAN+rVV10's moments, and on a slab kept an open shell's total. The lowest state is given, and that search can miss a lower one. The values in HSE06-D3(BJ), rev-vdW-DF2 and RPBE are such single points on r²SCAN+rVV10's structures, and not those methods' own minima or saddles. RPBE has no dispersion term, so can put a state that dispersion binds, as it does a large adsorbed molecule, far too high. Short launches in RPBE start each run, seed its spins, and print the charges of r²SCAN+rVV10's orbitals, which they then hold still. Their energies and forces, of which VASP can warn, aren't used.", "search": "Paths were searched with the potential PET-MAD (PET-MAD-S 1.6, learned from r²SCAN without spin), with D3(BJ) added. From 2 choices of reacting atoms it relaxed 112 poses with the bonds half made, tried to climb from 16 of them to saddles, and drove the bonds from 10 other starts, and found 10 paths, repeats included. One of the lowest paths was then tried in DFT. A lower path, or another reaction altogether, may exist. Any barrier between the gas and the path's start wasn't searched for in DFT.", "clusters": "A value “on a cluster” is the slab's in HSE06-D3(BJ), plus the named method's less HSE06-D3(BJ)'s on C3H21InSi9, which is cut from each structure around the reacting atoms, with H on its 12 cut bonds. A gas is its own cluster. Those runs are PySCF's, all-electron and scalar-relativistic (X2C), with density fitting and no counterpoise correction. The functionals are in x2c-TZVPPall with added diffuse functions, and the VV10 and rVV10 terms are evaluated on densities that were converged without them. Whatever the cluster leaves out, such as most of a molecule's binding by dispersion, stays the hybrid's. As a test of the cut, the change from r²SCAN+rVV10 to HSE06-D3(BJ) in the reaction energy differs by 0.01 eV between cluster and slab, or 0% of that value. In six other cases, ωB97M-V's values on a cluster lay a mean 0.07 eV (6%) from its values on the whole slab in our DFT code, mostly binding more, and 0.19 eV (25%) for one adsorption.", "zero_point_terms": "They are harmonic, from the vibrations of 19 atoms at and around the reacting bonds, with all the others held. Each is for r²SCAN+rVV10's own states, and needn't suit a method whose value is between others. DFT's are from central differences of 0.03 Å, which soften the turning of an X–H, so that a free H₂'s or HF's reads up to about 200i cm⁻¹. "}, "known_errors": ["This sort of step missed our check against measurements. Against 3 measured activation energies of hydrides' and HCl's sticking on Si(001) and Ge(001), with zero-point terms added and the lowest of our mechanisms for each, r²SCAN+rVV10 was off by 0.33 eV on average (98% of their mean size), and too low in each. On the same structures the error was 0.26 eV (77%) in HSE06-D3(BJ), 0.21 eV (62%) in rev-vdW-DF2, 0.19 eV (57%) in RPBE. An apparent activation energy of sticking is only a rough measure of the saddle's energy from the gas. These checks, and any counts of repeated searches, are from calculations in our DFT code, another code. On our DFT code's structures for 81 cases, VASP's barriers and energies differed from that code's by a mean 0.016 eV in r²SCAN+rVV10 (1.4% of their mean size), by 0.009 eV or less in HSE06-D3(BJ) and RPBE (under 1%), and by 0.031 eV in rev-vdW-DF2 (3%). In the 38 quickest of 64 cases that were repeated whole, r²SCAN+rVV10's values differed by a median 0.013 eV (1%). But three of those searches ended with another path or site, and had values up to fourfold, or 1.5 eV, apart.", "In 94 random steps of this kind, a second search with two to four times the tries found a path more than 0.1 eV lower, or one with no barrier, in 6, where barriers averaged 1.0 eV. Six slower ones hadn't ended, and neither search can find a mechanism that wasn't among its routes.", "In our DFT code, a finer k-mesh moved barriers and reaction energies by under 0.01 eV on average (under 1%), and by 0.17 eV at most.", "Energies are electronic ones, extrapolated to no smearing, with no zero-point, thermal or entropy terms and no spin–orbit coupling. They hold for this slab and coverage, and the slab's size wasn't varied for this case."], "reacting_bonds": {"site_and_mechanism": "In(CH₃)₂ goes to a surface Si atom and CH₃ to the other", "bonds_to_form": ["In159–Si12", "C160–Si11"], "bonds_to_break": ["In159–C160"]}, "outcome": "No barrier was found along this path. DFT followed it downhill to the reacted state. It starts 0.32 eV below the reactants apart, with the gas's nearest atom 3.0 Å from one of the surface's.", "values": [{"quantity": "barrier from the path's start to its end", "definition": "No saddle was found, in r²SCAN+rVV10. The other methods didn't test that.", "eV": {"r²SCAN+rVV10": 0.0}}, {"quantity": "reaction energy", "definition": "The energy of the path's end less that of the reactants apart. It's negative where the step releases energy. The product is the minimum in which this path ends, and may not be the lowest.", "eV": {"r²SCAN+rVV10": -3.55, "HSE06-D3(BJ)": -3.63, "rev-vdW-DF2": -3.29, "RPBE": -2.22, "ωB97M-V on a cluster": -3.56}, "agreement": "The slab's 3 methods with dispersion agree on the sign, and span 0.34 eV, or 10% of r²SCAN+rVV10's value. RPBE, without dispersion, has the same sign as r²SCAN+rVV10.", "zero_point_term_to_add_eV": {"r²SCAN+rVV10": 0.11}}], "notes": ["HSE06-D3(BJ)'s exact exchange is on VASP's coarser grid (PRECFOCK = Fast). "], "states": {"about": "All of these are r²SCAN+rVV10's, unless a key names another method. An atom's number is its place in the cell, and a bonded neighbour is any atom within about 1.3 times the sum of the covalent radii, which at a saddle can be a mere contact. Energies count from the surface before the step, with any arriving gas far away. A slab's gap and edges are those of the whole thin slab at its k-points, surface states and underside included, so they aren't the material's own. Those points omit Γ, so they can overstate even the slab's gap, and serve only to compare states. Where a molecule has no bound empty level, its LUMO is a state of its box. The dipole is the whole cell's, and is positive where its positive end is on top. Bader's charges are left out where their basins were doubtful, and on a slab with covalent bonds between like atoms, where their signs can mislead. Hirshfeld's are on another scale, and are usually several times smaller. ", "in_order": [{"state": "the surface before the step", "is": "a minimum", "bonded_neighbours_Å": {"Si11": "Si12 2.30, Si27 2.38, Si23 2.38", "Si12": "Si11 2.30, Si28 2.33, Si24 2.33"}, "hirshfeld_charges_e": {"Si11": -0.05, "Si12": 0.1}, "gap_eV": {"r²SCAN+rVV10": 1.16, "HSE06-D3(BJ)": 1.56}, "band_edges_from_the_vacuum_eV": {"r²SCAN+rVV10": {"highest_filled": -6.06, "lowest_empty": -4.9}, "HSE06-D3(BJ)": {"highest_filled": -6.31, "lowest_empty": -4.75}}, "dipole_e_Å": -1.1}, {"state": "the arriving gas", "is": "a molecule of InC₃H₉", "lengths_Å": {"In159–C160": 2.17}, "bonded_neighbours_Å": {"In159": "C164 2.17, C168 2.17, C160 2.17", "C160": "H162 1.09, H163 1.09, H161 1.09, In159 2.17"}, "hirshfeld_charges_e": {"In159": 0.57, "C160": -0.26}, "homo_lumo_gap_eV": {"r²SCAN+rVV10": 4.73, "HSE06-D3(BJ)": 5.37}}, {"state": "the path's start", "is": "no minimum, but the point from which DFT's free relaxation began, as the potential's search placed it", "energy_eV": -0.32, "lengths_Å": {"In159–Si12": 4.61, "C160–Si11": 4.59, "In159–C160": 2.17}}, {"state": "the path's end", "is": "a minimum", "energy_eV": -3.55, "lengths_Å": {"In159–Si12": 2.64, "C160–Si11": 1.88, "In159–C160": 3.92}, "bonded_neighbours_Å": {"Si11": "C160 1.88, Si23 2.36, Si27 2.36, Si12 2.43", "Si12": "Si24 2.37, Si28 2.37, Si11 2.43, In159 2.64", "In159": "C168 2.16, C164 2.17, Si12 2.64", "C160": "H162 1.09, H163 1.09, H161 1.09, Si11 1.88"}, "hirshfeld_charges_e": {"Si11": 0.12, "Si12": -0.05, "In159": 0.44, "C160": -0.21}, "gap_eV": {"r²SCAN+rVV10": 1.83, "HSE06-D3(BJ)": 2.27}, "dipole_e_Å": -0.75}]}, "structures": {"about": "Positions in Å of the reacting groups and the atoms that hold them, with the vacuum along +z. The slab is periodic in its plane, so two bonded atoms may be printed a cell apart. The minima and saddles are r²SCAN+rVV10's.", "the path's start": "Si11 8.76 7.68 14.54; Si12 10.96 7.69 15.23; Si23 7.78 5.72 13.76; Si24 11.41 5.82 13.81; Si27 7.78 9.64 13.76; Si28 11.41 9.55 13.80; In159 10.02 8.22 19.71; C160 8.69 6.65 19.02; H161 8.59 5.89 19.80; H162 7.69 7.03 18.80; H163 9.09 6.15 18.14; C164 9.16 9.98 20.64; H165 9.15 9.84 21.72; H166 9.73 10.88 20.42; H167 8.13 10.13 20.31; C168 12.17 7.92 19.62; H169 12.63 8.08 20.60; H170 12.41 6.91 19.27; H171 12.61 8.64 18.92", "the path's end": "Si11 8.41 7.68 15.05; Si12 10.84 7.68 15.12; Si23 7.80 5.80 13.76; Si24 11.42 5.81 13.79; Si27 7.80 9.58 13.78; Si28 11.42 9.55 13.79; In159 11.46 7.70 17.68; C160 7.65 7.65 16.76; H161 6.56 7.53 16.69; H162 7.86 8.58 17.30; H163 8.04 6.81 17.34; C164 10.19 8.94 18.93; H165 10.82 9.46 19.66; H166 9.62 9.68 18.36; H167 9.50 8.29 19.47; C168 12.90 6.44 18.68; H169 12.33 5.81 19.37; H170 13.47 5.82 17.99; H171 13.57 7.07 19.26"}, "run_times": ["relaxations with the learned potential PET-MAD and D3(BJ) (158 atoms): 81 s on 8 vCPUs (AMD EPYC).", "search for the step's paths with the learned potential PET-MAD and D3(BJ) (171 atoms): 1,386 s on 16 vCPUs (AMD EPYC).", "single points of a molecule or a capped cluster in HSE06-D3(BJ), ωB97M-V, r²SCAN+rVV10, in a triple-zeta basis, in PySCF, 2 runs (13 to 21 atoms): 60 to 284 s each on 8 vCPUs (Intel Xeon).", "single points of a molecule or a capped cluster in HSE06-D3(BJ), ωB97M-V, r²SCAN+rVV10, in a triple-zeta basis, in PySCF (34 atoms): 464 s on 16 vCPUs (Intel Xeon)."]}